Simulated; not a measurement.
{"step": "BH2Cl* → BHCl* + H*", "face": "Mo(110)", "about": "Part of a network of reactions for the thermal atomic layer deposition of Mo on itself. The slab was cut from the crystal at rev-vdW-DF2's lattice (a = 3.149 Å), and is 6.7 Å thick, with its lowest 50% of atoms held. In rev-vdW-DF2's tests of this slab with Cl, CO and an adatom, a finer k-mesh than the energies' moved an energy of adsorption by up to 0.03 eV (1.5%), a wider cell (where the site was the same) by 0.02 eV (0.8%), and more held layers by 0.02 eV (0.9%), where the percentages are of those energies' mean size. ", "method": "Plane-wave PAW DFT in our DFT code. rev-vdW-DF2 made the structures and vibrations, from starts that learned potentials proposed, and r²SCAN+rVV10, optB88-vdW and RPBE are single points on those structures. optB88-vdW is close kin to rev-vdW-DF2, so their agreement shows little, and RPBE has no dispersion, so it binds large fragments too weakly. A star marks what is adsorbed. Each fragment is alone in its cell on a clean face, where a film that grows is crowded and rough. Energies are electronic, with no zero-point energy unless they say so. The slab is Mo64, with its lowest 32 atoms held, in a cell of 1.12 nm² by 22.5 Å, with a dipole correction. Its k-mesh is 2×2 shifted for structures and 3×3 for energies, which are extrapolated from a Gaussian smearing of 0.2 eV. Each energy had a search for lower electronic states. rev-vdW-DF2's also tested for a magnet, and the other methods have spin only where it found one. Wavenumbers are with the slab held still, so by the reduced mass the stretch of a bond to one of its atoms is too low, by up to about half where that atom is much the lighter. Reactants and products are each at their lowest found, and apart, from runs that aren't among those timed here. Free molecules and solids were relaxed in rev-vdW-DF2 too, in cells and meshes of their own, and each method has one cutoff for them and the slab. Atoms count as bonded within 1.22 times the sum of their covalent radii plus 0.1 Å, and hollows of different stacking aren't told apart.", "search": "The learned potential PET-MAD began 18 scans and 40 guesses with the bonds half made, and refined the lowest, which it also tried at 24 other places. Another learned potential climbed from 32 copies of the lowest tops. DFT tried 3 of the lowest paths, and a lower one may exist. Moves between sites and conformers are taken to be faster than the step. One calculator jumped between all these structures, which is the likely cause of any warning on its trajectory's energy.", "known_errors": ["Against 15 barriers of small molecules on Ru, Rh, Ir and NiAl, derived from measurements (three are those of functionals that match molecular beams, one of them RPBE), the mean absolute error was 0.41 eV (46% of the mean size) in rev-vdW-DF2, 0.50 (55%) in r²SCAN+rVV10, 0.35 (39%) in optB88-vdW and 0.16 (18%) in RPBE. On average rev-vdW-DF2 put the 7 from the gas 0.56 eV (77%) too low, the 5 splittings on the surface 0.29 eV (31%) too low and the 3 recombinations 0.28 eV (22%) too high. In rev-vdW-DF2, 29 differences between them of over 0.2 eV (0.87 on average) were 58% off, and 86% had the right sign. So rev-vdW-DF2 missed our pass mark (0.2 eV and 25%, with differences under 50% off and 85% right in sign). RPBE met it. Trends between faces are barely tested. No measured case had a halogen, a precursor or a large ligand, or was on Mo or a silicide.", "A random 162 steps were searched again on PET-MAD alone, about three times as hard and from another seed. In rev-vdW-DF2 its top was over 0.1 eV lower (about 14% of a typical barrier) in 24, and that much higher in 11. Only 10 of the lower ones were converged saddles that lead to the products, and those were at most 0.5 eV lower.", "As a test of the program alone, VASP made r²SCAN+rVV10 single points on the same structures for 1099 steps of smaller fragments without spin. Its barriers differed from our DFT code's by a mean 0.004 eV (0.6% of their mean size), and by at most 0.03."], "outcome": "The top is a saddle that was converged on DFT's forces, with a negative curvature along its mode. DFT relaxations from its two sides gave the structures before and after it. Those could stop at 0.05 eV/Å, so either may be a shelf and no true minimum.", "top_above_the_reactants_eV": {"rev-vdW-DF2": 0.51, "r²SCAN+rVV10": 0.5, "optB88-vdW": 0.53, "RPBE": 0.36, "range": "0.17 eV, 36% of their mean size (0.03 eV without RPBE)"}, "top_above_the_free_molecule_eV": {"rev-vdW-DF2": -2.22, "r²SCAN+rVV10": -2.47, "optB88-vdW": -2.07, "RPBE": -1.62, "range": "0.85 eV, 41% of their mean size (0.40 eV without RPBE)", "signs": "agree"}, "reaction_energy_eV": {"rev-vdW-DF2": -0.01, "r²SCAN+rVV10": -0.08, "optB88-vdW": 0.02, "RPBE": -0.05, "range": "0.10 eV, of values near zero (0.10 eV without RPBE)", "signs": "too near zero to tell"}, "rates": {"about": "By transition-state theory, at kT/h over the highest in free energy of the top and the two sides, with no tunnelling, diffusion or count of equivalent paths. Where two fragments meet, a constant is per site, and is to be multiplied by both coverages. The adsorbate's atoms vibrate harmonically on a rigid slab, with imaginary modes and those under 50 cm⁻¹ raised to that, which understates the entropy of what is loosely bound.", "°C": [200, 300, 400], "forward": {"rev-vdW-DF2_zero_point_change_to_the_top_eV": -0.11, "rev-vdW-DF2_prefactor_over_the_top_at_300_°C_per_s": "3.6e+13", "log10_rate_constant_per_s": {"rev-vdW-DF2": [9.2, 10.0, 10.6], "r²SCAN+rVV10": [9.4, 10.2, 10.7], "optB88-vdW": [9.0, 9.9, 10.5], "RPBE": [10.8, 11.4, 11.8], "range": [1.8, 1.5, 1.3], "range_without_RPBE": [0.4, 0.3, 0.2]}}, "backward": {"rev-vdW-DF2_zero_point_change_to_the_top_eV": -0.02, "rev-vdW-DF2_prefactor_over_the_top_at_300_°C_per_s": "7.2e+12", "log10_rate_constant_per_s": {"rev-vdW-DF2": [7.5, 8.5, 9.1], "r²SCAN+rVV10": [6.9, 8.0, 8.7], "optB88-vdW": [7.6, 8.5, 9.2], "RPBE": [8.6, 9.4, 9.9], "range": [1.7, 1.4, 1.2], "range_without_RPBE": [0.7, 0.5, 0.5]}}, "from_the_gas": {"about": "Of an ideal gas that is trapped at every collision, and then either leaves or takes this step, on 15 sites a nm².", "collisions_per_site_and_s_at_10_Pa": [12000.0, 11000.0, 9700.0], "log10_chance_per_collision": {"rev-vdW-DF2": [0.0, 0.0, 0.0], "r²SCAN+rVV10": [0.0, 0.0, 0.0], "optB88-vdW": [0.0, 0.0, 0.0], "RPBE": [0.0, 0.0, 0.0], "range": [0.0, 0.0, 0.0], "range_without_RPBE": [0.0, 0.0, 0.0]}}}, "in_rev-vdW-DF2": {"apart": {"BH2Cl*": "B to 3 Mo; H to 1 Mo (×2); Cl to 1 Mo", "BHCl*": "B to 4 Mo; H to 1 Mo; Cl to 1 Mo", "H*": "H to 3 Mo"}, "along_the_path": {"before": {"eV_against_the_top_on_the_structures_mesh": -0.38, "parting_B1–H2_Å": 1.28, "bonded": "B to 3 Mo; H to 1 Mo (×2); Cl to 1 Mo"}, "top": {"eV_against_the_top_on_the_structures_mesh": 0.0, "parting_B1–H2_Å": 1.73, "bonded": "B to 3 Mo; H to 2 Mo; H to 1 Mo"}, "after": {"eV_against_the_top_on_the_structures_mesh": -0.34, "parting_B1–H2_Å": 2.7, "bonded": "B to 3 Mo; H to 3 Mo; H to 1 Mo"}}, "at_the_top": {"bonds_to_the_slab_Å": {"B1–Mo(s)": [2.26, 2.33, 2.53], "H2–Mo(s)": [1.88, 2.05], "H3–Mo(s)": [1.87]}, "own_bonds_Å": {"B1–H3": 1.32, "B1–Cl4": 1.79}, "bader_charge_e": -0.88, "bader_charges_e": {"B1": 0.65, "H2": -0.36, "H3": -0.5, "Cl4": -0.67}, "work_function_eV": {"clean": 4.84, "with_it": 5.02}, "d_band_centre_of_the_bonded_atoms_when_clean_eV": -0.21, "largest_move_of_a_slab_atom_Å": 0.09, "wavenumbers_cm-1": "532i 50 78 172 304 381 545 779 890 1371 1467 1682", "structure_Å": "B1 0.00 0.00 1.67; H2 1.71 0.09 1.43; H3 -0.12 -1.31 1.79; Cl4 -0.18 0.64 3.33; Mo(s) -0.68 -1.38 0.01; Mo(s) -1.55 1.20 0.07; Mo(s) 1.15 1.21 0.03; Mo(s) 2.13 -1.37 0.06"}}, "notes": ["No barrier was sought between the gas and its adsorbed state."], "run_times": ["a search for a fragment's poses with the learned potential PET-MAD (68 atoms): 131 s on 16 vCPUs (AMD EPYC).", "a search for a step's saddles with the learned potential PET-MAD (68 atoms): 548 s on 16 vCPUs (AMD EPYC).", "rev-vdW-DF2 search for a saddle and its ends in our DFT code, with the learned potential PET-MAD choosing the steps (68 atoms): 1,100 s on 16 vCPUs (AMD EPYC).", "rev-vdW-DF2 relaxation of a slab in our DFT code (64 atoms): 29 s on 16 vCPUs (AMD EPYC).", "rev-vdW-DF2 single point on a slab in our DFT code, with a search for lower electronic states, 3 runs (64 to 68 atoms): 19 to 374 s each on 16 vCPUs (AMD EPYC).", "r²SCAN+rVV10 single point on a slab in our DFT code, with a search for lower electronic states, 2 runs (64 to 68 atoms): 123 to 183 s each on 16 vCPUs (AMD EPYC).", "optB88-vdW single point on a slab in our DFT code, with a search for lower electronic states, 2 runs (64 to 68 atoms): 37 to 51 s each on 16 vCPUs (AMD EPYC).", "RPBE single point on a slab in our DFT code, with a search for lower electronic states, 2 runs (64 to 68 atoms): 32 to 61 s each on 16 vCPUs (AMD EPYC).", "searches for saddles and their ends with a learned potential, and not DFT (68 atoms): 15 s on one shared H100.", "rev-vdW-DF2 force constants of an adsorbate by finite differences in our DFT code (68 atoms): 430 s on 16 vCPUs (AMD EPYC)."]}